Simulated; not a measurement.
{"formula": "CsPbI3", "space_group": "Pnma", "property": "relaxed structure and ground state", "method": {"name": "LDA", "program": "dft", "in_general": "The crystal is relaxed with density functional theory in a plane-wave PAW code, using LDA, the local density approximation, with spin. DFT starts from a learned potential's guess (PET-MAD or PET-OMat) where that lies near the starting structure, and from the starting structure too where the guess goes far. A few collinear magnetic orders are tried wherever a moment survives, and the relaxation keeps the starting symmetry unless such an order lowers it. All this is at 0 K, for perfectly ordered crystals, without zero-point energy, spin–orbit coupling, a Hubbard U or long-range dispersion forces.", "caveats": ["Spin–orbit coupling, which is left out, may narrow this gap. In our tests on 186 insulators with lead, pooled over methods from PBE and r²SCAN to hybrids and G₀W₀, it took 0.3 eV off the gap in the median, and up to 1.4.", "Its PAW files were made for PBE, and in tests two programs' LDA formation energies typically differed by 0.01 eV per atom, and by 0.02 in oxides.", "Two forms have this group. This is the black perovskite, and the yellow form is calculated apart."]}, "values": {"volume_Å3_per_atom": 43.3, "density_g_per_cm3": 5.53, "formation_energy_eV_per_atom": -0.992, "band_gap_eV": 1.56, "least_direct_gap_eV": 1.56, "magnetic_order": "none"}, "structure": {"cell": {"a": 8.943, "b": 12.207, "c": 7.933}, "sites": [["Cs", "4c", 0.0983, 0.25, 0.4533], ["Pb", "4a", 0, 0, 0], ["I", "4c", 0.4972, 0.25, 0.5853], ["I", "8d", 0.1859, 0.5405, 0.6694]], "relaxed_in": "LDA", "starting_structure": "a measured one from the Crystallography Open Database", "before_relaxation": {"space_group": "Pnma", "cell": {"a": 8.864, "b": 12.484, "c": 8.578}, "sites": [["Cs", "4c", 0.0616, 0.25, 0.4799], ["Pb", "4a", 0, 0, 0], ["I", "4c", 0.497, 0.25, 0.5646], ["I", "8d", 0.1987, 0.5327, 0.6955]]}}, "measured": ["Measured at 295 K: a = 8.864 Å, b = 12.484 Å and c = 8.578 Å (Straus et al., Journal of the American Chemical Society, 2019; COD 4127359). The relaxed volume is 8.8% smaller. In the measured cell, the relaxed fractional coordinates put the farthest atom 0.40 Å from its measured place."], "notes_on_the_results": {"notes": ["Relaxed CsPbI₃: space group Pnma, 20 atoms in the primitive cell, 43.30 Å³ per atom, 5.53 g/cm³", "Neighbours: Cs has 9 I at 3.72 to 4.37 Å. Pb has 6 I (2 at 3.13, 2 at 3.14 and 2 at 3.15 Å) [PbI₆ octahedron, angles 85 to 95°]. I1 has 2 Pb at 3.13 Å (155° apart) and 3 Cs (1 at 3.72, 1 at 3.77 and 1 at 4.37 Å). I2 has 2 Pb at 3.14 and 3.15 Å (143° apart) and 3 Cs (1 at 3.73, 1 at 3.92 and 1 at 4.02 Å).", "DFT ends in this structure both from the starting structure and from a learned potential's guess.", "Formation energy: −0.992 eV per atom, from bcc Cs (space group Im-3m), fcc Pb (space group Fm-3m) and solid I₂ (space group Cmce).", "Magnetism: no moments survive from a start with parallel spins.", "Band gap (LDA): 1.56 eV, direct, at Γ. Spin–orbit coupling, which is left out, may narrow this gap. In our tests on 186 insulators with lead, pooled over methods from PBE and r²SCAN to hybrids and G₀W₀, it took 0.3 eV off the gap in the median, and up to 1.4."]}, "run_times": {"this_calculation": ["LDA single point, 2 runs (20 atoms, 18 k-points, spin-polarised): 92 s to 1.7 min each on 4 vCPUs (Intel Xeon).", "LDA relaxation, 2 runs (20 atoms): 12 s (48 k-points, 4 steps) and 28 s (18 k-points, 6 steps) on 16 vCPUs.", "LDA relaxation, 2 runs (20 atoms, 8 k-points): 13 s (2 steps) and 60 s (5 steps) on 4 vCPUs.", "LDA single point with band energies (20 atoms, 18 k-points, bands at 47 k-points): 18 s on 16 vCPUs (AMD EPYC).", "LDA single point with band energies (20 atoms, 18 k-points, bands at 4 k-points): 33 s on 4 vCPUs (Intel Xeon).", "Together these used 35 vCPU-minutes."]}}